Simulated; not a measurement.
{"material": "amorphous SiO₂/largely crystalline HfO₂ with an oxide layer of 75% Ge and 25% Dy", "family": "dipole layers between amorphous silica and largely crystalline hafnia", "design": {"dopant": "Dy", "codopant": "Ge", "share": 75}, "added_cations_1e14_per_cm2": {"Dy": 1.81, "Ge": 5.44}, "method": "Learned potentials made this structure. NEP89 quenched the two films, and PET-MAD relaxed them, and then, with every mass set to 25 u, melted the middle of the stack at 5000 K, held it at 3200 K for 4.5 ps, cooled it to 1400 K in 9 ps and then to 100 K, and relaxed it. r²SCAN in our DFT code at 500 eV (PAW, Γ point, dipole correction) then relaxed it for up to 12 steps, towards 0.12 eV/Å. Atoms tagged 0 stayed where the potentials put them, and those tagged 2 moved as one body. The undoped stacks' and crystalline oxides' values were calculated beforehand in our DFT code, with the same PAW files. A threshold shift is the vacuum step of a blank, which is the same stack with a layer of HfO₂, less this stack's. The learned potential is poor for open 4f shells, so it melted Y in place of Dy, and only the DFT relaxation tells the two apart. There Dy is trivalent, with its 4f electrons held in the core, so their levels are left out of the gap.", "check_against_measurements": "This method missed its check: for six elements, differences between mean shifts were 0.32 V off, where 0.25 was allowed and predicting no change gives 0.44. That supports a large change's direction, and not its size. The other quantities are unchecked. Measured with Dy alone, in other stacks: about −0.25 V from a 1 nm cap, of which an unknown share reached the interface (Van Elshocht et al., Journal of Vacuum Science and Technology B 27, 209, 2009). No measured shift was compared for Ge.", "limits": "There is no silicon channel, gate metal or fixed charge, and the layer was put at the interface by hand. The potentials have no explicit long-range electrostatics. PET-MAD's energies favour large dipoles more than r²SCAN's do, so it probably exaggerates differences between layers. The slab's free faces can set its gap. The melt's height is fixed by an assumed volume for each oxide, which the added thickness mostly repeats.", "note": "This is one small glass. Its step scatters from glass to glass by 0.6 to 1.2 V, depending on the layer, so only the mean of many is a prediction. A state's shares are as our DFT code divides it among the atoms, and another division would give other shares.", "caution": "Some of these results are doubtful; see the notes after them.", "zero_of_the_shifts": "The blank only adds HfO₂ to HfO₂, which should shift nothing, yet its vacuum step lies 0.26 ± 0.05 V from that of the stack with no layer, for an unknown cause. So the zero of these shifts is unsure by about that much, and those from the blank were mostly more negative than the measured ones. This layer's mean shift is negative from the blank and positive from the stack with no layer, so the calculation doesn't show which way it moves a threshold.", "threshold_shift_of_all_cells_V": {"mean": -0.14, "standard_error": 0.072, "cells": 127, "mean_from_the_stack_with_no_layer": 0.128}, "r2SCAN": {"vacuum_step_hafnia_less_silica_eV": -1.743, "slab_gap_eV": 4.075, "highest_filled_state_shares": {"O": 0.96, "Si": 0.0, "Hf": 0.02, "Dy": 0.0, "Ge": 0.02}, "lowest_empty_state_shares": {"O": 0.4, "Si": 0.0, "Hf": 0.59, "Dy": 0.0, "Ge": 0.01}, "threshold_shift_V": 0.121, "largest_force_left_eV_per_angstrom": 0.062, "dopants": {"Dy": {"effective_coordination_number": 4.51, "oxygen_bond_angstrom": 2.228, "share_of_its_oxygens_on_Si": 0.5, "share_of_its_oxygens_on_Hf": 0.2}, "Ge": {"effective_coordination_number": 4.46, "oxygen_bond_angstrom": 1.794, "share_of_its_oxygens_on_Si": 0.22, "share_of_its_oxygens_on_Hf": 0.52}}, "Si_O_Si_bridges": 44, "oxygens_on_one_Si": 8, "O_O_bonds": 0}, "structure_from_the_learned_potentials": {"cell_angstrom": [10.5, 10.5, 29.0], "elements": "O Si O Si O O O Si Si Si Si O O O O O O O Si O O O O O O O O Si Si O O O Si Si Si Si O O O O O Si O Si Si O O Si O O O Si Si Si O O Si O O O O O O O O O O Si Si O O Si O O O O Hf O Hf O Hf O O O O O O O Hf O O O O Hf O Hf Hf Hf Hf Hf O O O O O O O O Hf Hf O O O O O O O O Hf Hf O O Hf O Hf O O Hf O Hf O Hf O O Hf O Hf O Hf Hf O Hf O O O O Dy O O Dy Ge Ge O O Ge O Ge O O O Ge O O O Ge O O", "tags": "11100011011101111000110011011101001011001111000111100000000100000100000112211211111112122112122122112222121111211122211212222222211211212212112211111111111111111111111", "positions_angstrom": [[6.973, 7.958, 15.14], [3.999, 3.002, 14.724], [7.202, 2.59, 10.043], [8.991, 2.382, 6.317], [5.299, 9.043, 7.216], [9.316, 6.219, 5.231], [2.704, 2.107, 15.169], [9.095, 0.494, 11.44], [4.609, 7.704, 7.799], [3.054, 2.185, 12.154], [8.202, 3.115, 11.238], [1.938, 10.293, 10.268], [9.418, 9.768, 7.578], [0.112, 0.336, 11.98], [7.091, 5.399, 9.692], [2.845, 6.94, 11.165], [4.146, 5.187, 9.657], [3.86, 3.095, 8.104], [1.38, 1.75, 6.676], [6.755, 5.609, 5.223], [4.298, 2.703, 13.133], [4.646, 7.703, 9.419], [10.026, 8.776, 5.23], [5.055, 3.831, 5.964], [7.502, 4.397, 11.998], [8.886, 0.721, 9.819], [8.08, 2.36, 7.671], [4.251, 6.562, 10.513], [0.314, 4.637, 10.301], [7.976, 7.024, 11.473], [10.437, 7.407, 7.429], [9.735, 3.464, 10.725], [5.292, 5.45, 5.897], [2.692, 6.386, 6.248], [2.709, 0.949, 9.41], [8.342, 5.941, 8.857], [5.459, 6.264, 11.581], [9.82, 5.64, 9.477], [0.071, 2.704, 6.589], [8.96, 0.892, 5.612], [1.686, 4.242, 9.501], [1.627, 10.257, 11.863], [1.814, 3.133, 12.408], [9.112, 8.175, 11.392], [9.948, 10.167, 6.08], [8.339, 5.241, 7.416], [8.464, 3.611, 5.398], [7.682, 1.449, 8.966], [8.378, 9.573, 11.783], [1.843, 8.862, 12.666], [5.052, 2.508, 15.86], [4.161, 2.634, 6.582], [5.199, 0.071, 7.731], [8.218, 5.172, 5.797], [0.951, 0.298, 6.078], [2.693, 2.35, 5.91], [10.4, 7.28, 5.798], [2.547, 5.174, 7.341], [3.906, 0.121, 8.709], [10.026, 8.508, 10.011], [8.208, 7.57, 8.698], [5.4, 6.366, 7.264], [3.919, 6.022, 5.214], [6.625, 0.3, 8.439], [1.715, 1.569, 8.239], [2.693, 0.676, 12.654], [4.995, 1.237, 6.605], [9.597, 8.398, 8.428], [3.162, 4.442, 8.669], [3.12, 7.67, 7.142], [1.366, 6.71, 5.396], [6.978, 5.775, 11.269], [1.647, 6.51, 13.816], [1.813, 9.763, 23.782], [1.814, 6.266, 23.786], [2.368, 4.484, 18.187], [6.569, 6.261, 18.214], [1.811, 2.763, 23.782], [3.697, 0.748, 16.327], [0.172, 6.218, 19.957], [3.971, 1.122, 19.717], [5.233, 2.739, 20.074], [9.877, 4.173, 15.1], [5.389, 6.282, 20.025], [7.677, 3.558, 19.257], [4.218, 4.516, 21.773], [3.998, 7.496, 14.417], [9.467, 4.521, 21.772], [2.963, 8.014, 23.358], [2.858, 9.873, 19.837], [8.255, 7.582, 17.672], [9.471, 8.013, 21.773], [0.073, 9.717, 20.093], [2.96, 1.014, 23.355], [6.738, 1.016, 21.969], [1.269, 2.777, 18.569], [0.377, 9.764, 22.253], [5.628, 6.265, 22.257], [4.159, 8.091, 19.66], [9.324, 7.899, 19.49], [9.464, 1.02, 21.77], [1.493, 4.516, 21.968], [9.504, 9.768, 23.721], [9.502, 2.768, 23.722], [2.836, 8.089, 18.158], [9.506, 6.265, 23.728], [7.66, 5.126, 16.95], [0.687, 5.426, 11.692], [1.479, 9.791, 18.335], [9.187, 4.573, 19.712], [6.742, 4.517, 21.967], [1.967, 6.497, 16.28], [10.175, 4.164, 17.891], [0.319, 8.086, 18.097], [4.214, 1.015, 21.772], [7.065, 6.265, 23.786], [4.255, 9.766, 23.73], [0.108, 0.99, 18.22], [6.452, 2.699, 17.883], [8.209, 1.016, 23.354], [5.409, 9.926, 20.116], [4.255, 6.263, 23.726], [8.214, 8.014, 23.357], [1.498, 8.015, 21.966], [2.96, 4.513, 23.356], [7.061, 2.767, 23.784], [6.745, 8.014, 21.968], [5.624, 2.766, 22.256], [7.064, 9.764, 23.783], [9.232, 0.816, 19.681], [7.362, 1.147, 18.991], [5.626, 9.764, 22.257], [10.398, 2.759, 20.118], [8.016, 2.534, 16.667], [0.375, 2.766, 22.253], [7.414, 10.049, 16.979], [8.212, 4.516, 23.356], [1.489, 1.015, 21.966], [3.974, 4.494, 19.651], [0.377, 6.266, 22.257], [2.67, 2.78, 20.034], [1.641, 6.445, 18.37], [4.22, 8.021, 21.775], [4.251, 2.765, 23.725], [4.81, 9.786, 15.642], [5.136, 0.858, 17.967], [1.182, 8.427, 14.949], [8.094, 9.494, 19.648], [8.429, 1.793, 12.179], [1.054, 4.409, 13.843], [5.286, 8.152, 15.472], [8.187, 8.655, 16.255], [4.932, 6.654, 16.549], [2.631, 1.283, 18.035], [1.399, 7.086, 12.168], [5.777, 8.293, 18.328], [3.503, 6.179, 15.501], [5.316, 4.477, 18.134], [10.222, 7.71, 12.452], [9.684, 8.799, 15.448], [6.612, 9.983, 18.614], [8.053, 6.268, 19.708], [3.446, 4.57, 14.804], [2.937, 6.317, 19.892], [8.926, 4.001, 16.497], [2.065, 9.925, 16.343], [3.303, 2.011, 10.527]]}, "structure_after_r2SCAN": {"cell_angstrom": [10.5, 10.5, 29.0], "elements": "O Si O Si O O O Si Si Si Si O O O O O O O Si O O O O O O O O Si Si O O O Si Si Si Si O O O O O Si O Si Si O O Si O O O Si Si Si O O Si O O O O O O O O O O Si Si O O Si O O O O Hf O Hf O Hf O O O O O O O Hf O O O O Hf O Hf Hf Hf Hf Hf O O O O O O O O Hf Hf O O O O O O O O Hf Hf O O Hf O Hf O O Hf O Hf O Hf O O Hf O Hf O Hf Hf O Hf O O O O Dy O O Dy Ge Ge O O Ge O Ge O O O Ge O O O Ge O O", "tags": "11100011011101111000110011011101001011001111000111100000000100000100000112211211111112122112122122112222121111211122211212222222211211212212112211111111111111111111111", "positions_angstrom": [[6.831, 8.256, 14.76], [3.93, 3.243, 14.525], [7.189, 2.601, 10.034], [8.991, 2.382, 6.317], [5.299, 9.043, 7.216], [9.316, 6.219, 5.231], [2.548, 2.443, 14.934], [9.08, 0.52, 11.441], [4.609, 7.704, 7.799], [3.022, 2.244, 12.042], [8.187, 3.13, 11.231], [1.905, 10.337, 10.238], [9.418, 9.768, 7.578], [0.102, 0.404, 11.98], [7.088, 5.415, 9.693], [2.835, 7.0, 11.071], [4.143, 5.191, 9.656], [3.86, 3.095, 8.104], [1.38, 1.75, 6.676], [6.755, 5.609, 5.223], [4.256, 2.84, 12.97], [4.683, 7.709, 9.412], [10.026, 8.776, 5.23], [5.055, 3.831, 5.964], [7.489, 4.408, 11.99], [8.88, 0.733, 9.818], [8.08, 2.36, 7.671], [4.262, 6.575, 10.495], [0.316, 4.637, 10.283], [7.979, 7.032, 11.481], [10.437, 7.407, 7.429], [9.72, 3.484, 10.727], [5.292, 5.45, 5.897], [2.692, 6.386, 6.248], [2.713, 0.957, 9.381], [8.342, 5.941, 8.857], [5.452, 6.267, 11.575], [9.82, 5.64, 9.461], [0.071, 2.704, 6.589], [8.96, 0.892, 5.612], [1.681, 4.238, 9.482], [1.61, 10.326, 11.825], [1.732, 3.144, 12.194], [9.111, 8.183, 11.406], [9.948, 10.167, 6.08], [8.339, 5.241, 7.416], [8.464, 3.611, 5.398], [7.673, 1.456, 8.964], [8.392, 9.587, 11.787], [1.802, 8.913, 12.585], [4.927, 2.693, 15.66], [4.161, 2.634, 6.582], [5.199, 0.071, 7.731], [8.218, 5.172, 5.797], [0.951, 0.298, 6.078], [2.693, 2.35, 5.91], [10.4, 7.28, 5.798], [2.547, 5.174, 7.341], [3.906, 0.121, 8.709], [10.032, 8.49, 10.021], [8.208, 7.57, 8.698], [5.4, 6.366, 7.264], [3.919, 6.022, 5.214], [6.625, 0.3, 8.439], [1.715, 1.569, 8.239], [2.688, 0.746, 12.609], [4.995, 1.237, 6.605], [9.597, 8.398, 8.428], [3.162, 4.442, 8.669], [3.12, 7.67, 7.142], [1.366, 6.71, 5.396], [6.975, 5.787, 11.269], [1.721, 6.537, 13.709], [1.606, 10.024, 23.43], [1.607, 6.526, 23.435], [2.183, 4.737, 17.859], [6.383, 6.51, 17.82], [1.604, 3.023, 23.431], [3.473, 0.918, 16.003], [-0.024, 6.494, 19.614], [3.76, 1.363, 19.379], [5.041, 2.987, 19.694], [9.761, 4.38, 14.788], [5.204, 6.516, 19.667], [7.477, 3.878, 18.849], [4.011, 4.776, 21.421], [3.991, 7.689, 13.92], [9.26, 4.782, 21.42], [2.756, 8.274, 23.006], [2.649, 10.144, 19.548], [8.066, 7.902, 17.307], [9.264, 8.274, 21.421], [-0.128, 9.981, 19.732], [2.753, 1.274, 23.003], [6.532, 1.276, 21.618], [1.083, 3.03, 18.23], [0.17, 10.024, 21.901], [5.421, 6.526, 21.905], [3.989, 8.338, 19.324], [9.12, 8.165, 19.1], [9.257, 1.28, 21.418], [1.286, 4.776, 21.616], [9.297, 10.028, 23.369], [9.295, 3.028, 23.371], [2.638, 8.383, 17.879], [9.299, 6.526, 23.377], [7.546, 5.499, 16.522], [0.695, 5.481, 11.642], [1.278, 10.05, 18.04], [8.994, 4.846, 19.358], [6.536, 4.777, 21.615], [1.86, 6.804, 16.031], [9.988, 4.428, 17.55], [0.134, 8.341, 17.708], [4.007, 1.275, 21.421], [6.858, 6.525, 23.434], [4.048, 10.027, 23.379], [-0.099, 1.26, 17.867], [6.235, 2.913, 17.538], [8.002, 1.276, 23.003], [5.215, 10.175, 19.792], [4.048, 6.523, 23.374], [8.007, 8.275, 23.005], [1.291, 8.275, 21.615], [2.753, 4.773, 23.005], [6.854, 3.028, 23.432], [6.538, 8.274, 21.617], [5.417, 3.027, 21.905], [6.857, 10.024, 23.431], [9.034, 1.092, 19.324], [7.151, 1.418, 18.68], [5.419, 10.024, 21.906], [10.203, 3.023, 19.768], [7.798, 2.84, 16.326], [0.168, 3.026, 21.902], [7.174, 10.361, 16.645], [8.005, 4.776, 23.004], [1.282, 1.275, 21.614], [3.804, 4.75, 19.284], [0.17, 6.527, 21.905], [2.475, 3.028, 19.688], [1.472, 6.706, 18.063], [4.013, 8.281, 21.424], [4.044, 3.025, 23.373], [4.584, 9.995, 15.275], [4.913, 1.003, 17.643], [0.884, 8.562, 14.774], [7.908, 9.768, 19.285], [8.399, 1.809, 12.174], [1.072, 4.385, 13.728], [5.138, 8.382, 15.07], [7.967, 8.994, 15.911], [4.717, 6.952, 16.164], [2.424, 1.503, 17.704], [1.409, 7.137, 12.078], [5.603, 8.538, 18.016], [3.283, 6.487, 15.016], [5.146, 4.738, 17.757], [10.221, 7.722, 12.488], [9.452, 9.208, 15.115], [6.398, 10.243, 18.28], [7.867, 6.541, 19.322], [3.422, 4.794, 14.554], [2.766, 6.566, 19.563], [8.741, 4.284, 16.15], [1.841, 10.144, 16.01], [3.344, 2.022, 10.455]]}, "notes_on_the_results": {"known_limit": "Where our DFT code holds a lanthanide's 4f shell in the core, it uses pslibrary's PAW files with an added f projector. That projector was set by agreement with VASP, so a repeat in VASP isn't wholly independent. "}, "run_times": ["melt and quench of 2 cells with the learned potential PET-MAD, 64 runs (167 atoms): 2,056 to 4,812 s each on 4 vCPUs (AMD EPYC, Intel Xeon).", "r²SCAN relaxation in our DFT code, 127 runs (167 atoms): 103 to 2,742 s each on 16 vCPUs (AMD EPYC, Intel Xeon).", "HSE06 single point in our DFT code, 4 runs (167 atoms): 572 to 2,752 s each on 16 vCPUs (AMD EPYC, Intel Xeon)."]}